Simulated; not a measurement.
{"formula": "NiSb2O6", "space_group": "P4_2/mnm", "property": "pair of antisites", "of": {"defect": "Ni and Sb on each other's sites", "charge": 0}, "method": {"name": "r²SCAN+U (U = 2.4 eV on Ni) supercell, relaxed in a fixed cell", "program": "dft", "known_error": "It wasn't checked against measurement; in our tests larger cells changed it by up to 0.52 eV, and may change it by more where the two atoms aren't neighbours or leave their sites."}, "notes": ["Two nearby atoms of unlike elements, from among Ni and Sb, were exchanged in an antiferromagnetic supercell of 108 atoms that repeats every 10.4 Å, and all atoms were relaxed in the fixed cell.", "Only the neutral defect was calculated, though in a crystal with a gap a charged one may cost less.", "The values leave out spin–orbit coupling.", "The remaining notes are on the crystal's structure and ground state.", "In our tests on oxides of divalent Mn or Ni, the gap in r²SCAN with a U was mostly too narrow, by up to 1.8 eV.", "r²SCAN+U can choose the wrong magnetic order, or give one to a crystal that really has none."], "caution": "Some of these results are doubtful; see the notes after them.", "values": {"energy_to_exchange_two_nearby_atoms_eV": 2.45}, "structure": {"cell": {"a": 4.661, "c": 9.256}, "sites": [["Ni", "2a", 0, 0, 0], ["Sb", "4e", 0, 0, 0.3323], ["O", "4f", 0.3097, 0.3097, 0], ["O", "8j", 0.302, 0.302, 0.3284]], "relaxed_in": "r²SCAN+U (U = 2.4 eV on Ni)", "starting_structure": "a calculated one from the Materials Project"}, "ground_state": {"method": "r²SCAN+U", "program": "dft", "energy_above_hull_meV_per_atom": 0, "magnetic_order": "antiferromagnetic"}, "notes_on_the_results": {"notes": ["The pair is Ni–Sb (3.08 Å), whose exchange takes 2.45 eV.", "The mean distance to the atoms that were nearest to each site goes from 2.05 to 1.98 Å with Sb on Ni's site (6 O) and from 1.99 to 2.06 Å with Ni on Sb's site (6 O).", "The exchanged atoms' moments: Ni +1.7 μB, against +1.7 on its own site. Each is counted in a sphere whose size follows the atom's shortest bond, so part of a change can come from that. The crystal's gap in r²SCAN+U is 1.94 eV, and the swap leaves 10.0 electrons in it, about 0.7 eV above the valence band (from 0.3 to 1.1 eV in this cell). Further filled levels lie up to about 0.3 eV above the valence band.", "With a U, electrons can settle in several states. Those beside the swap weren't fully searched, and no start moved an electron between atoms, so a lower state may have been missed.", "A learned potential (PET-OMat) gave DFT its first guess, and found no other low minimum by pushing the atoms around this pair, leaving aside any in which it goes back."]}, "run_times": {"this_property": ["The learned potential PET-OMat, relaxations of a supercell with an antisite pair (108 atoms, 1 defect position): 88 s on 16 vCPUs (AMD EPYC).", "r²SCAN+U relaxation in a fixed cell, 2 runs (108 atoms, 8 k-points, spin-polarised, 5 steps): 90 s to 1.7 min each on 16 vCPUs (AMD EPYC).", "r²SCAN+U single point, 3 runs (spin-polarised): from 26 s (36 atoms, 36 k-points) to 2.0 min (108 atoms, 12 k-points) on 16 vCPUs (AMD EPYC), summing to 3.9 min.", "r²SCAN+U single point (36 atoms, 24 k-points, spin-polarised): 60 s on 4 vCPUs (AMD EPYC).", "Together these used 2.3 vCPU-hours.", "Its runs, timed or not, include those on the perfect crystal."]}}